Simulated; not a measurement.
{"material": "amorphous Sn₅₅Ga₃₅Zn₁₀ oxide", "family": "amorphous oxide semiconductors", "design": {"base": "Sn", "second": "Zn", "second_percent": 10, "third": "Ga", "third_percent": 35, "fourth": null, "fourth_percent": 0}, "nominal_atomic_percent": {"Ga": 12.84, "O": 63.3, "Sn": 20.18, "Zn": 3.67}, "method": "One cell of this glass, which learned potentials quenched from the melt and DFT then relaxed. One cell's values scatter about the glass's. Springs kept the hot anions from pairing. So fast a quench leaves more disorder than a real glass has, and the composition may really crystallise or unmix. VASP then calculated the cells in r²SCAN+rVV10 at one k-point, without spin. A cell counts as relaxed if no force is over 0.15 eV/Å. A learned potential proposes how the ions follow a strain or a field, and directions in which it slides are pinned. That can leave one cell's modulus a fifth too high. The moduli are Voigt's averages, an upper bound. Neighbours are counted within 1.32 times the cation's usual distance to its three nearest anions, and their means are over the cations. The mean bond length averages each kind of bond's median. The formation energy is from the elements' crystals and molecules, whose runs had their own cutoff and k-meshes, with no correction. The electrons' responses are plain r²SCAN's. ε∞ is from our DFT code, by perturbation theory on a 3×3×3 mesh, with the cells as VASP had relaxed them. The ions' part of κ is VASP's, with Born charges from a finite field at one k-point. The spectrum is VASP's, of independent electrons on a 3×3×3 mesh, with the empty bands raised by HSE06's shift. Tauc's line is fitted where α is 30,000 to 200,000 per cm, and no gap is given where it ends well below the cells' lowest transitions. The index is at 633 nm, from our DFT code's ε∞, with that spectrum's dispersion.", "check_against_measurements": {"summary": "Against measurements on dense films and bulk glasses of oxides and oxynitrides, this method's mean error, and its root-mean-square error in a change, were: density 1% low and 5% (45 cases); Young's modulus 18% low and 21% (29 cases); index 1% high and 3% (34 cases); dielectric constant κ 3% low and 37% (76 cases); Tauc gap 13% low and 23% (31 cases, and 1 with no value). Over amorphous materials of all sorts, they were 1% high and 2% for 50 bond lengths, and 1% high and 13% for 53 coordination numbers. No formation energy or thermal conductivity was compared. Those cases had ε∞ from VASP's finite field at one k-point, so the index and κ with our DFT code's ε∞ haven't been compared with measurements.", "properties": {"density": {"bar": "met", "least_change_taken_as_resolved": "12%"}, "Young's modulus": {"bar": "missed, with an error in a change of 21% (23% among films), against a bar of 11% and 64% for predicting no change", "least_change_taken_as_resolved": "26%"}, "refractive index": {"bar": "missed, with an error in a change of 4.1% among films, against a bar of 3.5% and 19% for predicting no change", "least_change_taken_as_resolved": "7%"}, "dielectric constant κ": {"bar": "missed, with an error in a change of 37% (45% among films), against a bar of 15% and 90% for predicting no change", "least_change_taken_as_resolved": "57%"}, "mean bond length": {"bar": "missed, with an error in a change of 2.7% among films, against a bar of 2% and 22% for predicting no change", "least_change_taken_as_resolved": "4%"}, "mean coordination number": {"bar": "missed, with an error in a change of 13% (15% among films), against a bar of 10% and 69% for predicting no change", "least_change_taken_as_resolved": "17%"}}}, "atoms_in_the_cell": {"Ga": 14, "O": 64, "Sn": 20, "Zn": 3}, "density_g_per_cm3": 6.18, "youngs_modulus_gpa": 135.83, "mean_coordination": 5.378, "mean_bond_length_angstrom": 2.023, "formation_energy_ev_per_atom": -1.817, "static_dielectric_constant": 13.069, "refractive_index": 2.074, "bulk_modulus_gpa": 122.023, "shear_modulus_gpa": 51.667, "electronic_dielectric_constant": 4.12, "hse06_gap_between_levels_at_gamma_ev": 2.526, "failures": [], "structure_from_the_learned_potential": {"cubic_cell_side_angstrom": 10.724, "positions_angstrom": {"Ga": [[9.045, 6.538, 7.791], [5.227, 5.237, 7.351], [4.094, 8.366, 6.864], [3.403, 3.221, 5.902], [7.376, 4.167, 2.189], [5.079, 9.107, 3.223], [7.343, 10.345, 1.848], [3.186, 6.799, 9.646], [9.119, 10.285, 6.704], [6.8, 10.024, 5.284], [10.452, 8.73, 2.356], [8.071, 3.836, 7.525], [4.077, 0.47, 5.898], [8.738, 9.342, 9.92]], "O": [[10.56, 0.99, 6.77], [6.263, 5.568, 1.419], [3.702, 8.06, 3.797], [6.449, 7.535, 3.539], [3.378, 5.046, 10.46], [0.533, 7.039, 1.909], [2.338, 2.25, 9.193], [6.368, 3.817, 6.686], [1.006, 0.662, 1.391], [1.876, 6.129, 5.202], [4.027, 4.198, 4.428], [1.777, 3.21, 1.002], [5.23, 1.578, 4.822], [1.762, 5.811, 8.707], [3.94, 10.59, 2.998], [5.895, 9.038, 1.501], [8.916, 10.522, 8.516], [4.152, 7.561, 0.377], [1.712, 7.989, 10.046], [6.796, 2.811, 3.297], [8.153, 5.363, 3.515], [0.854, 0.011, 9.008], [8.212, 2.309, 8.644], [4.871, 6.724, 6.144], [1.54, 3.335, 5.798], [0.296, 3.572, 8.275], [8.924, 6.406, 1.021], [0.518, 9.325, 3.961], [0.171, 5.095, 0.02], [6.105, 0.997, 1.297], [7.712, 6.233, 6.566], [5.754, 5.451, 9.047], [2.275, 8.444, 6.473], [9.249, 3.763, 1.889], [3.525, 10.446, 10.414], [2.302, 0.311, 5.317], [10.118, 2.377, 10.572], [3.212, 5.847, 2.591], [6.524, 10.394, 3.547], [3.39, 10.4, 7.653], [5.091, 9.608, 5.831], [4.563, 3.375, 1.669], [4.154, 1.955, 7.002], [3.474, 4.629, 7.103], [8.671, 5.019, 8.736], [10.314, 9.093, 0.385], [5.808, 0.06, 9.222], [8.095, 8.857, 5.768], [9.878, 7.073, 4.143], [7.726, 0.724, 5.964], [8.533, 8.885, 2.315], [4.36, 7.944, 8.613], [2.9, 2.069, 3.304], [0.077, 1.45, 3.599], [5.264, 2.589, 9.633], [7.21, 3.465, 0.337], [10.547, 6.303, 6.694], [10.576, 9.128, 6.635], [8.234, 0.17, 0.284], [0.739, 4.181, 3.16], [7.147, 8.301, 10.262], [8.837, 3.248, 5.875], [9.534, 7.74, 9.062], [1.888, 9.208, 1.872]], "Sn": [[1.451, 10.284, 7.069], [10.066, 5.535, 2.648], [0.653, 7.752, 5.375], [6.964, 1.565, 10.179], [1.679, 3.999, 9.86], [10.7, 7.057, 10.568], [5.3, 4.395, 10.679], [5.153, 9.075, 10.209], [3.776, 6.209, 4.507], [1.572, 9.961, 0.029], [7.198, 7.374, 1.47], [1.853, 0.16, 3.271], [2.765, 3.943, 2.585], [4.93, 1.672, 2.775], [3.963, 1.193, 8.962], [7.028, 2.523, 5.247], [0.082, 2.426, 1.804], [1.329, 4.967, 6.939], [7.925, 6.991, 4.779], [10.226, 1.626, 8.729]], "Zn": [[9.093, 4.155, 10.439], [10.626, 2.401, 5.284], [2.864, 7.582, 1.88]]}}, "structure_relaxed_by_dft": {"cubic_cell_side_angstrom": 10.709, "positions_angstrom": {"Ga": [[9.037, 6.532, 7.779], [5.239, 5.253, 7.34], [4.089, 8.353, 6.85], [3.437, 3.215, 5.883], [7.365, 4.152, 2.185], [5.058, 9.095, 3.219], [7.33, 10.335, 1.845], [3.194, 6.782, 9.628], [9.105, 10.278, 6.686], [6.787, 10.005, 5.274], [10.432, 8.71, 2.366], [8.069, 3.832, 7.508], [4.064, 0.471, 5.896], [8.731, 9.332, 9.904]], "O": [[10.549, 0.989, 6.748], [6.247, 5.554, 1.417], [3.664, 8.068, 3.794], [6.408, 7.508, 3.543], [3.371, 5.031, 10.443], [0.537, 7.014, 1.912], [2.331, 2.233, 9.219], [6.359, 3.817, 6.666], [1.037, 0.683, 1.375], [1.895, 6.124, 5.188], [4.059, 4.205, 4.412], [1.754, 3.241, 1.01], [5.195, 1.609, 4.819], [1.764, 5.811, 8.682], [3.924, 10.584, 2.978], [5.885, 9.028, 1.498], [8.901, 10.518, 8.502], [4.158, 7.543, 0.386], [1.716, 7.975, 10.042], [6.801, 2.776, 3.283], [8.129, 5.341, 3.53], [0.852, 0.006, 8.993], [8.199, 2.302, 8.625], [4.881, 6.724, 6.124], [1.562, 3.315, 5.79], [0.306, 3.554, 8.25], [8.911, 6.393, 1.035], [0.514, 9.315, 3.972], [0.163, 5.089, 10.706], [6.079, 0.989, 1.272], [7.677, 6.224, 6.569], [5.747, 5.458, 9.049], [2.265, 8.419, 6.479], [9.243, 3.757, 1.894], [3.525, 10.425, 10.405], [2.29, 0.302, 5.313], [10.093, 2.368, 10.556], [3.214, 5.839, 2.572], [6.503, 10.408, 3.54], [3.377, 10.377, 7.651], [5.073, 9.589, 5.8], [4.545, 3.364, 1.661], [4.163, 1.952, 7.017], [3.48, 4.629, 7.097], [8.663, 5.016, 8.732], [10.295, 9.083, 0.395], [5.808, 0.052, 9.201], [8.089, 8.838, 5.742], [9.855, 7.066, 4.139], [7.695, 0.731, 5.968], [8.507, 8.861, 2.321], [4.369, 7.93, 8.599], [2.888, 2.073, 3.321], [0.064, 1.438, 3.581], [5.257, 2.585, 9.616], [7.205, 3.452, 0.337], [10.53, 6.276, 6.666], [10.552, 9.095, 6.633], [8.238, 0.178, 0.291], [0.735, 4.177, 3.193], [7.14, 8.285, 10.242], [8.834, 3.243, 5.852], [9.53, 7.737, 9.052], [1.863, 9.197, 1.879]], "Sn": [[1.438, 10.261, 7.059], [10.051, 5.521, 2.666], [0.655, 7.734, 5.368], [6.96, 1.561, 10.155], [1.673, 3.996, 9.837], [10.688, 7.048, 10.558], [5.288, 4.381, 10.663], [5.147, 9.06, 10.193], [3.794, 6.212, 4.479], [1.57, 9.95, 0.03], [7.178, 7.358, 1.461], [1.849, 0.162, 3.269], [2.758, 3.939, 2.593], [4.925, 1.67, 2.766], [3.958, 1.188, 8.955], [7.015, 2.522, 5.237], [0.081, 2.419, 1.793], [1.347, 4.955, 6.918], [7.898, 6.973, 4.775], [10.213, 1.626, 8.709]], "Zn": [[9.07, 4.155, 10.429], [10.626, 2.413, 5.254], [2.843, 7.569, 1.867]]}}, "run_times": ["r²SCAN response to a field in our DFT code, 4 runs (98 to 101 atoms): 26 to 27 s each on one H100."]}